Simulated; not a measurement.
{"formula": "RbAu4In6", "space_group": "P-6m2", "property": "plasma frequency and Fermi velocity", "method": {"name": "r²SCAN", "program": "The DFT code and BoltzTraP2 26.3.1", "known_error": "In our tests on 28 metals, its plasma frequencies missed the measured ones by 13% in the median and were mostly too high, most of all in the magnets Fe and FeSn, at 1.7 and 2.6 times the measured."}, "notes": ["BoltzTraP2 interpolated the bands from 1176 irreducible k-points. The sums over the Fermi surface are at 300 K, without spin–orbit coupling. The plasma frequency is Drude's, unscreened. All electrons are taken to have one mean free path λ, which isn't calculated. Correlations that make electrons heavier are left out."], "values": {"plasma_frequency_eV": 5.15, "rms_fermi_velocity_1e5_m_per_s": 9.16, "resistivity_times_mean_free_path_1e-16_ohm_m2": 17.6, "lowest_plasma_frequency_eV": 4.47, "highest_plasma_frequency_eV": 6.28, "resistivity_times_mean_free_path_along_best_axis_1e-16_ohm_m2": 12.3, "resistivity_times_mean_free_path_along_worst_axis_1e-16_ohm_m2": 22.5}, "structure": {"cell": {"a": 8.13, "c": 4.536}, "sites": [["Rb", "1a", 0, 0, 0], ["Au", "1c", "1/3", "2/3", 0], ["Au", "3k", 0.7944, 0.2056, 0.5], ["In", "3j", 0.535, 0.465, 0], ["In", "3k", 0.1974, 0.8026, 0.5]], "relaxed_in": "r²SCAN", "starting_structure": "a measured one from the Crystallography Open Database"}, "ground_state": {"method": "r²SCAN", "program": "dft", "energy_above_hull_meV_per_atom": 4, "magnetic_order": "none"}, "notes_on_the_results": {"notes": ["The plasma frequency is 4.47 eV in the ab plane and 6.28 along c, with a root mean square of 5.15. On their own k-mesh, these sums have 0.28 states per eV and atom at the Fermi level.", "The resistivity times λ is 22.5 × 10⁻¹⁶ Ω m² in the ab plane and 12.3 along c, with a harmonic mean of 17.6."]}, "run_times": {"this_property": ["r²SCAN single point with band energies (11 atoms, 225 k-points, bands at 42 k-points): 32 s on 4 vCPUs (AMD EPYC).", "r²SCAN single point with band energies, 8 runs (11 atoms, 225 k-points): from 16 s (bands at 80 k-points) to 76 s (bands at 1,176 k-points) on 16 vCPUs (AMD EPYC), summing to 4.8 min.", "BoltzTraP2, band interpolation and Boltzmann transport, 5 runs (11 atoms, 6 bands): from 10 s (42 irreducible k-points) to 20 s (1,176 irreducible k-points) on 4 vCPUs (Intel Xeon), summing to 65 s.", "Together these used 84 vCPU-minutes."]}}